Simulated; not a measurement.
{"formula": "ZnGa2O4", "space_group": "Imma", "property": "surface energy and band edges", "of": {"face": "(1 1 0)", "termination": "half a plane of Ga, with ZnGaO4 at 1.04 Å beneath it as cut"}, "method": {"name": "r²SCAN on a slab, with HSE06 for the band edges that are marked so", "program": "dft", "known_error": "In our tests on ten faces, ionisation energies were on average 0.4 eV off in HSE06 and 0.8 in r²SCAN, and up to 1.1 and 1.7 too low (MgO), and seven faces' affinities 0.3 and 0.4 eV off on average, and up to 0.9 and 1.2; the surface energy is untested."}, "notes": ["The band edges are the crystal's own, and leave out the face's states in the gap.", "The cut leaves half of one plane on each side, and a face that ends in a whole plane can have very different values.", "The cut breaks 11.6 Ga–O (1.86 to 2.02 Å) and 5.8 Zn–O (2.06 Å) bonds per nm², for the two new faces together.", "The slab is bare and stoichiometric. A learned potential (PET-OMat) chose its cut and starting positions, from which r²SCAN relaxed it, with its middle held. A reconstruction may have been missed.", "The remaining notes are on the crystal's structure and ground state.", "The gap of an oxide of Zn, Cd, In or tetravalent Sn in r²SCAN is often half the real one."], "caution": "Some of these results are doubtful; see the notes after them.", "values": {"surface_energy_J_per_m2": 1.37, "ionisation_energy_eV": 6.38, "electron_affinity_eV": 4.29, "ionisation_energy_hse06_eV": 7.27, "electron_affinity_hse06_eV": 3.9, "gap_at_face_eV": 1.75, "filled_surface_states_above_valence_top_eV": 0.33, "tensile_surface_stress_averaged_over_directions_N_per_m": 0.4, "outer_atoms_move_out_from_slab_middle_A": {"Ga": -0.85}}, "structure": {"cell": {"a": 5.811, "b": 5.934, "c": 8.328}, "sites": [["Zn", "4c", 0.25, 0.25, 0.25], ["Ga", "4a", 0, 0, 0], ["Ga", "4e", 0, 0.25, 0.6347], ["O", "8h", 0, 0.005, 0.2354], ["O", "8i", 0.2352, 0.25, 0.9979]], "relaxed_in": "r²SCAN", "starting_structure": "a guess, made by putting other elements into another crystal's structure, and relaxing or resizing it with learned potentials", "slab": {"atoms": 140, "thickness_A": 20.8, "surface_cell": {"a": 8.31, "b": 8.33, "gamma": 90.0}}}, "ground_state": {"method": "r²SCAN", "program": "dft", "energy_above_hull_meV_per_atom": 57, "magnetic_order": "none"}, "notes_on_the_results": {"notes": ["Relaxing forms new Ga–O bonds of 1.94 Å in place of severed ones.", "It moves Ga atoms by up to 1.2 Å, so the values are of a face that has rearranged, and may no longer end as it was cut.", "The remaining notes are on the crystal's structure and ground state.", "The crystal lies 57 meV per atom above another structure of this formula, one from the Materials Project in space group Fd-3m."]}, "run_times": {"this_property": ["The learned potential PET-OMat, first guess at the structure, which DFT may not use (14 atoms): 7 s on 4 vCPUs (Intel Xeon).", "The learned potential PET-OMat, screening and relaxations of candidate slabs, 3 runs (at most 128 atoms): from 87 s (1 face) to 6.0 min (12 faces) on 16 vCPUs (Intel Xeon), summing to 10 min.", "r²SCAN relaxation in a fixed cell, 6 runs (cell with vacuum): from 15 s (42 atoms, 9 k-points, 4 steps) to 1.9 min (140 atoms, 6 k-points, 5 steps) on 16 vCPUs (AMD EPYC), summing to 5.1 min.", "r²SCAN single point, 5 runs: from 16 s (14 atoms, 96 k-points) to 66 s (42 atoms, 16 k-points, cell with vacuum) on 4 vCPUs (AMD EPYC), summing to 2.6 min.", "r²SCAN single point, 7 runs (cell with vacuum): from 26 s (84 atoms, 4 k-points) to 94 s (140 atoms, 9 k-points) on 16 vCPUs (AMD EPYC), summing to 6.0 min.", "r²SCAN single point with band energies, 3 runs (cell with vacuum): from 96 s (70 atoms, 16 k-points, bands at 28 k-points) to 3.9 min (140 atoms, 8 k-points, bands at 18 k-points) on 16 vCPUs (AMD EPYC), summing to 8.5 min.", "r²SCAN single point with band energies, 2 runs (14 atoms, bands at 1 k-point): 8 s (4×4×4 k-mesh) and 8 s (48 k-points) on 4 vCPUs (AMD EPYC).", "HSE06 single point (14 atoms, 4×4×4 k-mesh): 11 s on 16 vCPUs (AMD EPYC).", "HSE06 single point (42 atoms, 9 k-points, cell with vacuum): 4.0 min on 16 vCPUs (AMD EPYC).", "HSE06 single point, 2 runs (84 atoms, cell with vacuum): 25 min (6 k-points) and 27 min (4 k-points) on 32 vCPUs (AMD EPYC).", "Together these used 37 vCPU-hours.", "These runs were for 3 cuts of its faces together."]}}